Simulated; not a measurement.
{"formula": "K2Be5As4", "space_group": "Cmcm", "property": "refractive index and optical absorption", "method": {"name": "r²SCAN by independent particles, moved to HSE06's gap, without excitons, local fields, phonons or spin–orbit coupling", "program": "dft", "known_error": "In our tests on 54 crystals with direct gaps over 1.2 eV, it missed the refractive index measured below the gap by 3% on average, while Abbe numbers were about a quarter too high, and absorption near the edge was often only half the measured."}, "notes": ["The onsets share the error of HSE06's gap. In our tests on 150 semiconductors to which it gave 1 to 4 eV, HSE06 missed the measured gap by 0.3 eV on average, and was up to about 1 eV too narrow in ionic ones.", "Coordinates of k are in the reciprocal axes of the conventional cell.", "The remaining notes are on the crystal's structure and ground state.", "The gap in r²SCAN is typically 20 to 30% too narrow, by our tests."], "caution": "Some of these results are doubtful; see the notes after them.", "structure": {"cell": {"a": 10.719, "b": 6.43, "c": 10.782}, "sites": [["K", "8e", 0.2229, 0, 0], ["Be", "4c", 0, 0.0056, 0.25], ["Be", "8f", 0, 0.3516, 0.6142], ["Be", "8g", 0.1354, 0.3952, 0.25], ["As", "8f", 0, 0.2793, 0.0975], ["As", "8g", 0.1578, 0.7623, 0.25]], "relaxed_in": "r²SCAN", "starting_structure": "a guess, made by putting other elements into another crystal's structure, and relaxing or resizing it with learned potentials"}, "values": {"refractive_index_at_long_wavelengths": 2.92, "electronic_permittivity": 8.54, "refractive_index_at_589_nm": 3.21, "refractive_index_at_589_nm_by_polarisation": {"along a": 3.15, "along b": 3.29, "along c": 3.2}, "birefringence_at_long_wavelengths": 0.104, "birefringence_at_589_nm": 0.142, "abbe_number": null, "onset_of_direct_absorption_at_1_per_μm_eV": 2.87, "onset_above_band_gap_eV": 1.05, "onset_of_direct_absorption_at_10_per_μm_eV": 3.32, "direct_absorption_at_589_nm_per_μm": 0.053, "efficiency_of_an_ideal_solar_cell_0.5_μm_thick_by_direct_absorption_percent": 6.2}, "ground_state": {"method": "r²SCAN", "program": "dft", "energy_above_hull_meV_per_atom": 42, "magnetic_order": "none"}, "notes_on_the_results": {"notes": ["Every transition is moved up by 0.27 eV, which makes the least direct gap 2.10 eV, as in HSE06. The band gap in HSE06 is 1.81 eV, and without phonons nothing is absorbed between the two.", "The transition across r²SCAN's least direct gap, at the zone-boundary point k = (1, 0, 0), is weak: its Kane energy 2|p|²/m is 0.24 eV, as a mean over polarisations (0.00 along a, 0.00 along b and 0.73 along c). The first transition at that point whose mean Kane energy is 1 eV or more lies 1.60 eV higher.", "Direct absorption that is under 1 per μm, but can still matter in a thick piece, begins at the least direct gap of 2.10 eV.", "Some polarisation reaches 1 per μm at 2.64 eV, and at 3.02 eV all of them do, a spread of 0.38 eV. By axis, it is first reached at 3.02 eV along a, 2.82 eV along b and 2.64 eV along c.", "Up to 9 eV, the mean ε₂, smoothed by 0.1 eV, has a peak of 22 at 4.8 eV.", "Light of 589 nm lies above the direct gap, so the index there is the real part of a complex one, which we haven't tested and which can change fast with the wavelength. The mean index rises by 0.2637 from 656 to 486 nm, for an Abbe number of 8.4, which doesn't count, since the crystal absorbs at or near those wavelengths.", "Sunlight (AM1.5G) offers 19.3 mA/cm² above the band gap of 1.81 eV, of which a film 500 nm thick on a mirror, with no reflection at its front, absorbs 4.6 by direct transitions. With only the radiative loss of a perfect absorber with that gap, a film's efficiency would be 6.2%.", "Spin–orbit coupling, which is left out, narrows the band gap by 0.05 eV, and may move the onsets by as much."]}, "run_times": {"this_property": ["HSE06 single point with band energies (22 atoms, 32 k-points, bands at 3 k-points): 25 s on 16 vCPUs (Intel Xeon).", "r²SCAN single point with independent-particle optics (22 atoms, 48 k-points, 24-point k-mesh for the optics, 163 bands, k·p interpolation between the k-points): 2.6 min on 4 vCPUs (Intel Xeon).", "r²SCAN single point with independent-particle optics (22 atoms, 48 k-points, 1 k-point for the optics, 34 empty bands): 37 s on 4 vCPUs (Intel Xeon).", "Together these used 20 vCPU-minutes."]}}